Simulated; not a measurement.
{"formula": "LaMg4Sn2", "space_group": "P4_2/mnm", "property": "relaxed structure and formation energy", "method": {"name": "r²SCAN", "program": "dft", "known_error": "On alloys and other crystals with few anions or none in our tests, it missed measured formation enthalpies by 0.05 eV per atom and volumes by 1.5% on average. Its competing phases and elements may have used any of our builds. Put on one zero, their energies agreed within 0.13 meV per atom in nine of ten, but about one magnetic run in fifty ended in another state."}, "notes": ["A learned potential took the relaxation's first steps, and DFT finished it. No distortion of lower symmetry was looked for, except any that an order of spins or orbitals brings, so the crystal may be unstable against one.", "The values with spin–orbit coupling rest on a further run, with no atom moved. All the others leave it out.", "The hull is built from a list of measured and predicted phases of these elements, in the same method. Most of those were relaxed by a learned potential and then loosely by DFT, which in a few left the potential's cell as it was.", "The states at the Fermi level are averaged over about 0.1 eV.", "The formation energy is relative to double hcp La, hcp Mg and grey Sn.", "Our list of phases has no other structure of this formula, so none was compared.", "r²SCAN puts grey tin, the reference for Sn, about 0.1 eV per atom too far below white tin, the metal (against the real difference in Mehl et al., arXiv:2010.07168). So a metal's formation energy can be about 0.1 eV too high for each Sn atom, as our fit to measured intermetallics also finds, with a wide scatter. That changes its energy above the hull only where elemental Sn is a competing phase."], "values": {"formation_energy_eV_per_atom": -0.414, "energy_above_hull_meV_per_atom": 19, "cohesive_energy_eV_per_atom": 2.88, "band_gap_eV": 0.0, "states_at_fermi_level_per_eV_per_atom": 0.31, "unenhanced_sommerfeld_coefficient_mJ_per_K2_per_mol_of_atoms": 0.73, "density_g_per_cm3": 4.43, "volume_Å3_per_atom": 25.36, "magnetic_order": "none", "formation_energy_with_spin_orbit_eV_per_atom": -0.415, "band_gap_with_spin_orbit_eV": 0.0, "states_at_fermi_level_with_spin_orbit_per_eV_per_atom": 0.31, "dimensions_of_bonding": 3, "is_polar": false, "nearest_neighbours_Å": {"Mg–Sn": 2.9, "La–Sn": 3.42}, "neighbours": {"La": "6 Sn (4 at 3.42 and 2 at 3.68 Å) and 12 Mg (4 at 3.83 and 8 at 3.90 Å)", "Mg": "3 Sn (1 at 2.90 and 2 at 2.94 Å), 6 Mg (1 at 3.15, 1 at 3.17 and 4 at 3.19 Å) and 3 La (1 at 3.83 and 2 at 3.90 Å)", "Sn": "6 Mg (2 at 2.90 and 4 at 2.94 Å) and 3 La (2 at 3.42 and 1 at 3.68 Å)"}, "lowest_mixture_of_other_formulas": [{"formula": "La4Mg7Sn6", "space_group": "C2/m", "share_of_atoms": 0.607, "formation_energy_eV_per_atom": -0.622, "structure_is_by_analogy": true}, {"formula": "Mg2Sn", "space_group": "Fm-3m", "share_of_atoms": 0.214, "formation_energy_eV_per_atom": -0.26, "structure_is_from": "the Materials Project"}, {"formula": "Mg", "share_of_atoms": 0.179}], "energy_above_that_mixture_meV_per_atom": 19}, "structure": {"cell": {"a": 8.81, "c": 4.574}, "sites": [["La", "2a", 0, 0, 0], ["Mg", "8i", 0.153, 0.5928, 0], ["Sn", "4f", 0.2956, 0.2956, 0]], "relaxed_in": "r²SCAN", "before_relaxation": {"source": "a calculated one from the Open Quantum Materials Database", "space_group": "P4_2/mnm", "cell": {"a": 8.778, "c": 4.619}, "sites": [["La", "2a", 0, 0, 0], ["Mg", "8i", 0.1506, 0.5949, 0], ["Sn", "4f", 0.2963, 0.2963, 0]]}}, "notes_on_the_results": {"notes": ["The relaxed crystal is itself among the listed phases, one from OQMD.", "No lower state came from starting with parallel or opposed spins."]}, "run_times": {"relaxation_and_ground_state": ["The learned potential PET-MAD, first guess at the structure, which DFT may not use (14 atoms): 19 s on 4 vCPUs (AMD EPYC).", "r²SCAN single point, 8 runs (14 atoms): from 10 s (96 k-points, light settings) to 37 s (252 k-points) on 4 vCPUs, summing to 2.8 min.", "r²SCAN single point, 2 runs (28 atoms, spin-polarised, light settings): 13 s (54 k-points) and 40 s (48 k-points) on 16 vCPUs (Intel Xeon).", "r²SCAN relaxation (14 atoms, 108 k-points, 5 steps): 7 s on 16 vCPUs (AMD EPYC).", "r²SCAN relaxation (14 atoms, 252 k-points, 4 steps): 28 s on 4 vCPUs (Intel Xeon 6975P-C).", "r²SCAN single point with band energies (14 atoms, 160 k-points, bands at 74 k-points): 65 s on 4 vCPUs (Intel Xeon Platinum 8488C).", "r²SCAN single point with density of states (14 atoms, 64 k-points, 512-point k-mesh for the density of states): 31 s on 4 vCPUs (Intel Xeon 6975P-C).", "r²SCAN+SOC single point with density of states (14 atoms, 64 k-points, 512-point k-mesh for the density of states): 2.2 min on 4 vCPUs (Intel Xeon Platinum 8488C).", "Together these used 45 vCPU-minutes."]}}